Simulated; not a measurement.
{"formula": "Cr3O8", "space_group": "Pnnm", "property": "orbital make-up of the electronic states", "method": {"name": "r²SCAN+U (U = 1 eV on Cr), with Löwdin's projections of the states", "program": "our DFT code", "known_error": "In our tests on eleven compounds of Cr to Ni, VASP's U, which acts on other orbitals than our DFT code's, gave the d states 1 to 9 points more of the valence edge, in one made the lowest empty state another band's, and moved the d states' centre up by up to 0.4 eV and the anion's p down by up to 0.6 in the five where those were compared, while another choice of orbitals often changes a share by 10 to 60% of itself."}, "notes": ["Our DFT code projects the states on free atoms' orbitals, made orthogonal by Löwdin's method, and our own script averages over energy, so counts and shares are approximate.", "A shell's centre is the mean energy of the middle 80% of its filled states, over all its element's atoms, and its marks are the means around their 10% and 90% points. Its count includes its share of the bonds, so a formally empty shell has one too.", "What a shell has below the lowest energy that is counted, as in the 2s bands of N, O and F, is left out, so its count can be short.", "Energies are from the valence-band top, and states are counted down to −12 eV. A shell may have gaps between its marks, so its centre is a mean and needn't be a level. Weight in a distant band can pull a mark far out, and the centre too.", "The U lowers the filled states of the shell that it acts on and raises the empty ones, so these figures depend on its size.", "The shares of the highest filled and the lowest empty state are means over any states that are degenerate with them. Those within 0.3 eV can differ, since a flatter band nearby can outweigh that state.", "The rest of the states lies in shells that aren't named, such as most elements' outer s, or in no orbital, as between the atoms. Most metals' empty p shells aren't projected on, so their neighbours' counts and shares take in part of that weight.", "The remaining notes are on the crystal's structure and ground state.", "r²SCAN+U can choose the wrong magnetic order, or give one to a crystal that really has none."], "caution": "The crystal's structure or ground state is in some doubt; see the notes after the results.", "structure": {"cell": {"a": 7.147, "b": 7.988, "c": 5.355}, "sites": [["Cr", "2a", 0, 0, 0], ["Cr", "4g", 0.3042, 0.3195, 0], ["O", "4g", 0.0971, 0.2259, 0], ["O", "4g", 0.4636, 0.1876, 0], ["O", "8h", 0.1743, 0.943, 0.246]], "relaxed_in": "r²SCAN+U (U = 1 eV on Cr)", "starting_structure": "a calculated one from the Alexandria database"}, "values": {"filled_shells": {"Cr 3d": {"electrons_per_atom": 3.9, "centre_eV": -4.08, "lower_mark_eV": -5.5, "upper_mark_eV": -1.4}, "O 2p": {"electrons_per_atom": 4.6, "centre_eV": -3.0, "lower_mark_eV": -5.2, "upper_mark_eV": -1.1}}, "shares_within_0.3_eV_of_the_valence_band_top_percent": {"O 2p": 59, "Cr 3d": 38, "the rest": 3}, "shares_within_0.3_eV_of_the_conduction_band_bottom_percent": {"Cr 3d": 62, "O 2p": 34, "the rest": 3}, "shares_of_the_highest_filled_state_percent": {"O 2p": 68, "Cr 3d": 31, "the rest": 2}, "shares_of_the_lowest_empty_state_percent": {"Cr 3d": 66, "O 2p": 30, "the rest": 4}, "other_spins_edge_below_the_valence_band_top_eV": 0.59, "other_spins_edge_above_the_conduction_band_bottom_eV": 0.93, "top_and_bottom_have_opposite_spins": false}, "ground_state": {"method": "r²SCAN+U", "program": "our DFT code", "energy_above_hull_meV_per_atom": 54, "magnetic_order": "ferromagnetic"}, "notes_on_the_results": {"notes": ["The remaining notes are on the crystal's structure and ground state.", "The electrons with a U may settle in several states, and this is the lowest that a search found in this cell.", "In our tests on oxides of tetravalent or pentavalent Cr, so narrow a gap in r²SCAN with a U was typically a quarter of HSE06's. So it may be several times too narrow, though the only one that we could set against measurement was too wide."]}, "run_times": {"this_property": ["Our DFT code, r²SCAN+U single point with density of states (22 atoms, 96 k-points, 616-point k-mesh for the density of states, spin-polarised): 89 s on 16 vCPUs (AMD EPYC)."]}}